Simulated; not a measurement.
{"formula": "CaY3Zn2", "space_group": "P4/mmm", "property": "a calculation that gave no result", "of": {"calculation": "magnetocrystalline anisotropy", "settings": {"functional": "r2SCAN", "self-consistent": false}}, "method": {"name": "magnetocrystalline anisotropy, for the crystal as relaxed in r²SCAN", "program": "dft"}, "caution": "The crystal's structure or ground state is in some doubt; see the notes after the results.", "structure": {"cell": {"a": 3.596, "c": 12.769}, "sites": [["Ca", "1a", 0, 0, 0], ["Y", "1d", 0.5, 0.5, 0.5], ["Y", "2h", 0.5, 0.5, 0.2287], ["Zn", "2g", 0, 0, 0.3622]], "relaxed_in": "r²SCAN", "starting_structure": "a calculated one from the Alexandria database"}, "ground_state": {"method": "r²SCAN", "program": "dft", "energy_above_hull_meV_per_atom": 51, "magnetic_order": "ferromagnetic", "kind_of_order_is_decided_in_this_method": false}, "notes_on_the_results": {"notes": ["The anisotropy is not settled, since the spins' response to spin–orbit coupling could not be solved.", "The remaining notes are on the crystal's structure and ground state.", "The magnetic order is undecided, since a rougher run with opposed spins, which are slight within the atomic spheres, ended near or below parallel spins and wasn't followed up. DFT often gives a metal weak moments that the real one lacks, so this one's may not be real."]}, "run_times": {"this_calculation": ["r²SCAN single point with force-theorem magnetic anisotropy, stopped by an error (6 atoms, 363 k-points, spin-polarised): 18 s on 16 vCPUs (AMD EPYC)."]}}